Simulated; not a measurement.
{"formula": "Y6CN2S2", "space_group": "C2/m", "property": "band gap", "method": {"name": "HSE06, without phonons or spin–orbit coupling", "program": "dft", "known_error": "In our tests HSE06 closed several narrow gaps, of up to 0.3 eV, and an optical one of 0.75 eV. A zero can also be false where the real crystal has a lower symmetry."}, "notes": ["The calculation keeps the crystal's symmetry, so it could miss a gap that needs orbitals or charges to order, or atoms to pair."], "structure": {"cell": {"a": 6.435, "b": 10.972, "c": 6.296, "beta": 109.3}, "sites": [["Y", "4i", 0.2051, 0, 0.7426], ["Y", "8j", 0.2369, 0.1649, 0.2697], ["C", "2a", 0, 0, 0], ["N", "4h", 0, 0.1671, 0.5], ["S", "4g", 0, 0.337, 0]], "relaxed_in": "r²SCAN", "starting_structure": "a calculated one from the Alexandria database"}, "values": {"band_gap_eV": 0.0}, "ground_state": {"method": "r²SCAN", "program": "dft", "energy_above_hull_meV_per_atom": 88, "band_gap_eV": 0.0, "magnetic_order": "none"}, "run_times": {"this_property": ["HSE06 single point with band energies (11 atoms, 80 k-points, bands at 6 k-points): 19 s on 16 vCPUs (AMD EPYC)."]}}